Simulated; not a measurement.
{"formula": "Zr3SiC2", "space_group": "P6_3/mmc", "property": "Bader charges", "method": {"name": "r²SCAN, with Bader's analysis of the density", "program": "our DFT code", "known_error": "In our tests on over 100 crystals, our DFT code's and VASP's mean charges of an element differed by 0.01 e in the median, and by about 0.3 e at most, in perchlorates, where our DFT code's match a calculation with all the electrons."}, "notes": ["Sites are numbered by element in the order of the structure's list, and are given only where an element's atoms differ by 0.05 e or more.", "A Bader charge is not an oxidation state: in a salt it's usually smaller, and in an alloy it also counts how the atoms share the space.", "Our own script averages the atoms' charges, and gives any maximum of the density on a bond between two like atoms of a non-metal or metalloid to those atoms.", "Electrons between the atoms, as in an electride, count as an atom's unless the density has a maximum there."], "values": {"mean_charges_e": {"Zr": 1.8, "Si": -1.21, "C": -2.09}, "charges_of_unlike_sites_e": {"Zr1": 1.93, "Zr2": 1.73}, "mean_basin_volumes_Å3": {"Zr": 12.7, "Si": 24.0, "C": 14.7}}, "structure": {"cell": {"a": 3.345, "c": 18.844}, "sites": [["Zr", "2a", 0, 0, 0], ["Zr", "4f", "1/3", "2/3", 0.1387], ["Si", "2b", 0, 0, 0.25], ["C", "4f", "1/3", "2/3", 0.5743]], "relaxed_in": "r²SCAN", "starting_structure": "a calculated one from the Alexandria database"}, "ground_state": {"method": "r²SCAN", "program": "our DFT code", "energy_above_hull_meV_per_atom": 76, "magnetic_order": "none"}, "run_times": {"this_property": ["Our DFT code, r²SCAN single point with Bader charges (12 atoms, 675 k-points): 20 s on 4 vCPUs (AMD EPYC)."]}}